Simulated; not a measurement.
{"formula": "ScZr5", "space_group": "Cm", "property": "relaxed structure and formation energy", "method": {"name": "r²SCAN", "program": "dft", "known_error": "On alloys and other crystals with few anions or none in our tests, it missed measured formation enthalpies by 0.05 eV per atom and volumes by 1.5% on average. Its competing phases and elements may have used any of our builds. Put on one zero, their energies agreed within 0.13 meV per atom in nine of ten, but about one magnetic run in fifty ended in another state."}, "notes": ["A learned potential took the relaxation's first steps, and DFT finished it. No distortion of lower symmetry was looked for, except any that an order of spins or orbitals brings, so the crystal may be unstable against one.", "The hull is built from a list of measured and predicted phases of these elements, in the same method. Most of those were relaxed by a learned potential and then loosely by DFT, which in a few left the potential's cell as it was.", "In our tests the cohesive energies of 22 transition metals missed by 0.4 eV per atom on average, and a compound carries its elements' errors in proportion.", "The states at the Fermi level are averaged over about 0.1 eV.", "A label such as Zr1 counts that element's sites, in the structure's order.", "The formation energy is relative to hcp Sc (ferromagnetic in r²SCAN, unlike the real metal; the moments lower that metal by about 40 meV per Sc atom) and ω-Zr (lower in r²SCAN than its usual form)."], "structure": {"cell": {"a": 11.706, "b": 3.249, "c": 7.633, "beta": 103.26}, "sites": [["Sc", "2a", 0, 0, 0], ["Zr", "2a", 0.0566, 0, 0.6134], ["Zr", "2a", 0.333, 0, 0.6703], ["Zr", "2a", 0.3923, 0, 0.2821], ["Zr", "2a", 0.67, 0, 0.3362], ["Zr", "2a", 0.724, 0, 0.9499]], "relaxed_in": "r²SCAN", "before_relaxation": {"source": "a calculated one from the Alexandria database", "space_group": "Cm", "cell": {"a": 11.721, "b": 3.235, "c": 7.623, "beta": 103.72}, "sites": [["Sc", "2a", 0, 0, 0], ["Zr", "2a", 0.0563, 0, 0.6141], ["Zr", "2a", 0.3327, 0, 0.6695], ["Zr", "2a", 0.3922, 0, 0.2814], ["Zr", "2a", 0.6695, 0, 0.3362], ["Zr", "2a", 0.724, 0, 0.9501]]}}, "values": {"formation_energy_eV_per_atom": 0.001, "energy_above_hull_meV_per_atom": 20, "cohesive_energy_eV_per_atom": 5.41, "band_gap_eV": 0.0, "states_at_fermi_level_per_eV_per_atom": 0.66, "unenhanced_sommerfeld_coefficient_mJ_per_K2_per_mol_of_atoms": 1.56, "density_g_per_cm3": 5.89, "volume_Å3_per_atom": 23.54, "magnetic_order": "none", "dimensions_of_bonding": 3, "is_polar": true, "nearest_neighbours_Å": {"Zr–Zr": 3.15, "Sc–Zr": 3.16}, "neighbours": {"Sc": "10 Zr at 3.16 to 3.29 Å and 2 Sc at 3.25 Å [anticuboctahedron]", "Zr1": "11 Zr at 3.16 to 3.28 Å and 1 Sc at 3.17 Å [anticuboctahedron]", "Zr2": "10 Zr at 3.16 to 3.25 Å and 2 Sc at 3.25 Å [anticuboctahedron]", "Zr3": "10 Zr at 3.17 to 3.26 Å and 2 Sc at 3.18 Å [anticuboctahedron]", "Zr4": "10 Zr at 3.15 to 3.25 Å and 2 Sc at 3.29 Å [anticuboctahedron]", "Zr5": "9 Zr at 3.15 to 3.28 Å and 3 Sc (1 at 3.16 and 2 at 3.18 Å) [anticuboctahedron]"}, "lowest_mixture_of_other_formulas": [{"formula": "ScZr8", "space_group": "P6/mmm", "share_of_atoms": 0.938, "formation_energy_eV_per_atom": -0.02, "structure_is_by_analogy": true}, {"formula": "Sc", "share_of_atoms": 0.062}], "energy_above_that_mixture_meV_per_atom": 20}, "notes_on_the_results": {"notes": ["Another structure of this formula, one built by analogy with a form of ScHf₅, in space group P-62m, lies 7 meV per atom below the crystal. That structure has a formation energy of −0.005 eV per atom and 23.5 Å³ per atom, and is listed with 6 atoms in its primitive cell. On its own mesh of k-points, that structure's gap is zero in r²SCAN.", "No lower state came from starting with parallel spins."]}, "run_times": {"relaxation_and_ground_state": ["The learned potential PET-MAD, first guess at the structure, which DFT may not use (6 atoms): 16 s on 4 vCPUs (AMD EPYC).", "r²SCAN single point, 4 runs (6 atoms): from 13 s (240 k-points, light settings) to 35 s (240 k-points, spin-polarised, light settings) on 4 vCPUs (Intel Xeon), summing to 89 s.", "r²SCAN single point (6 atoms, 750 k-points): 19 s on 16 vCPUs (Intel Xeon).", "r²SCAN relaxation (6 atoms, 288 k-points, 6 steps): 9 s on 16 vCPUs (AMD EPYC).", "r²SCAN single point with band energies (6 atoms, 375 k-points, bands at 447 k-points): 13 s on 16 vCPUs (Intel Xeon).", "Together these used 18 vCPU-minutes."]}}